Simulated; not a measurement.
{"formula": "YPt2CuAl", "space_group": "I-4m2", "property": "Bader charges", "method": {"name": "r²SCAN, with Bader's analysis of the density", "program": "our DFT code", "known_error": "In our tests on over 100 crystals, our DFT code's and VASP's mean charges of an element differed by 0.01 e in the median, and by about 0.3 e at most, in perchlorates, where our DFT code's match a calculation with all the electrons."}, "notes": ["A Bader charge is not an oxidation state: in a salt it's usually smaller, and in an alloy it also counts how the atoms share the space.", "Our own script averages the atoms' charges, and gives any maximum of the density on a bond between two like atoms of a non-metal or metalloid to those atoms.", "Electrons between the atoms, as in an electride, count as an atom's unless the density has a maximum there.", "The values leave out spin–orbit coupling."], "values": {"mean_charges_e": {"Y": 1.86, "Pt": -1.89, "Cu": -0.04, "Al": 1.95}, "mean_basin_volumes_Å3": {"Y": 14.5, "Pt": 26.8, "Cu": 13.8, "Al": 6.7}}, "structure": {"cell": {"a": 3.798, "c": 12.275}, "sites": [["Y", "2a", 0, 0, 0], ["Pt", "4e", 0, 0, 0.389], ["Cu", "2c", 0, 0.5, 0.25], ["Al", "2d", 0, 0.5, 0.75]], "relaxed_in": "r²SCAN", "starting_structure": "a calculated one from the Alexandria database"}, "ground_state": {"method": "r²SCAN", "program": "our DFT code", "energy_above_hull_meV_per_atom": 86, "magnetic_order": "none"}, "run_times": {"this_property": ["Our DFT code, r²SCAN single point with Bader charges (5 atoms, 972 k-points): 29 s on 4 vCPUs (Intel Xeon)."]}}